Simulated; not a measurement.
{"formula": "Zr5Al3P", "space_group": "P6_3/mcm", "property": "orbital make-up of the electronic states", "method": {"name": "r²SCAN, with Löwdin's projections of the states", "program": "our DFT code", "known_error": "In our tests on 61 crystals, our DFT code and VASP agreed within 0.05 eV on a centre and 1 point on a share nine times in ten, but another choice of orbitals often changes a share by 10 to 60% of itself, and typically moves a centre by 0.1 eV, or by 0.3 for an early metal's d and 0.7 for a metal's p."}, "notes": ["Our DFT code projects the states on free atoms' orbitals, made orthogonal by Löwdin's method, and our own script averages over energy, so counts and shares are approximate.", "A shell's centre is the mean energy of the middle 80% of its filled states, over all its element's atoms, and its marks are the means around their 10% and 90% points. Its count includes its share of the bonds, so a formally empty shell has one too.", "Energies are from the Fermi level, and states are counted down to −17 eV. A shell may have gaps between its marks, so its centre is a mean and needn't be a level. Weight in a distant band can pull a mark far out, and the centre too.", "Densities of states are of both spins, and are converged to about 5%, except beside narrow peaks and in dips. Those at the Fermi level are averaged over about 0.1 eV, so beside a steep edge they take in its tail.", "The rest of the states lies in shells that aren't named, such as most elements' outer s, or in no orbital, as between the atoms. Most metals' empty p shells aren't projected on, so their neighbours' counts and shares take in part of that weight."], "structure": {"cell": {"a": 8.361, "c": 5.92}, "sites": [["Zr", "4d", "1/3", "2/3", 0], ["Zr", "6g", 0.2516, 0, 0.25], ["Al", "6g", 0.6035, 0, 0.25], ["P", "2b", 0, 0, 0]], "relaxed_in": "r²SCAN", "starting_structure": "a calculated one from the Alexandria database"}, "values": {"filled_shells": {"Zr 4d": {"electrons_per_atom": 3.1, "centre_eV": -1.67, "lower_mark_eV": -4.7, "upper_mark_eV": -0.3}, "Al 3p": {"electrons_per_atom": 2.4, "centre_eV": -1.71, "lower_mark_eV": -4.4, "upper_mark_eV": -0.4}, "P 3p": {"electrons_per_atom": 3.5, "centre_eV": -3.93, "lower_mark_eV": -5.8, "upper_mark_eV": -1.7}}, "states_at_the_fermi_level_per_eV_per_atom": 0.68, "mean_states_per_eV_per_atom_in_ranges_from_the_fermi_level": {"−1.5 to 0 eV": 0.96, "−0.3 to 0 eV": 0.92, "0 to 0.3 eV": 0.57, "0 to 1.5 eV": 0.51}, "shares_at_the_fermi_level_percent": {"Zr 4d": 73, "Al 3p": 19, "P 3p": 2, "the rest": 6}, "states_at_the_fermi_level_per_eV_per_atom_of_its_element": {"Zr 4d": 0.9, "Al 3p": 0.38, "P 3p": 0.15}}, "ground_state": {"method": "r²SCAN", "program": "our DFT code", "energy_above_hull_meV_per_atom": 59, "magnetic_order": "none"}, "notes_on_the_results": {"notes": ["Within 1.5 eV of the Fermi level the density of states, per eV and atom and averaged over about 0.1 eV, is highest (1.20) at −0.60 eV. It stays above half of that from −2.03 to +0.08 eV, which reaches beyond those 1.5 eV. Within 1.5 eV of the Fermi level it is lowest (0.39) at +0.80 eV."]}, "run_times": {"this_property": ["Our DFT code, r²SCAN single point with density of states (18 atoms, 150 k-points, 891-point k-mesh for the density of states): 30 s on 16 vCPUs (AMD EPYC)."]}}